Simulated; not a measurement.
{"formula": "MgCo", "space_group": "P4/nmm", "property": "relaxed structure and formation energy", "method": {"name": "r²SCAN", "program": "dft", "known_error": "On magnetic metals in our tests, it missed measured formation enthalpies by 0.08 eV per atom and volumes by 2% on average. Its competing phases and elements may have used any of our builds. Put on one zero, their energies agreed within 0.13 meV per atom in nine of ten, but about one magnetic run in fifty ended in another state."}, "notes": ["A learned potential took the relaxation's first steps, and DFT finished it. No distortion of lower symmetry was looked for, except any that an order of spins or orbitals brings, so the crystal may be unstable against one.", "The hull is built from a list of measured and predicted phases of these elements, in the same method. Most of those were relaxed by a learned potential and then loosely by DFT, which in a few left the potential's cell as it was.", "In our tests the cohesive energies of 22 transition metals missed by 0.4 eV per atom on average, and a compound carries its elements' errors in proportion.", "The states at the Fermi level are averaged over about 0.1 eV.", "The formation energy is relative to hcp Mg and ferromagnetic fcc Co (lower in r²SCAN than its usual form).", "r²SCAN puts the magnetic metals Cr, Fe and Co too low in energy beside many of their compounds, so one that has been made can seem unstable, most of all where that element is among its competing phases. In our tests, the formation energies of CoSb, Co₂P, Zr₂Co, HfCo₂, FeGe, FeSi and Cr₃Si lay about 0.1 to 0.2 eV per atom above measured ones, but those of Pt's alloys with Cr or Fe (CrPt₃, FePt, FePt₃ and Fe₃Pt) lay about as far below.", "r²SCAN can give a metal moments that are too large, or that the real one lacks, and can choose the wrong order."], "values": {"formation_energy_eV_per_atom": 0.076, "energy_above_hull_meV_per_atom": 76, "cohesive_energy_eV_per_atom": 3.14, "band_gap_eV": 0.0, "states_at_fermi_level_per_eV_per_atom": 0.59, "unenhanced_sommerfeld_coefficient_mJ_per_K2_per_mol_of_atoms": 1.38, "density_g_per_cm3": 4.47, "volume_Å3_per_atom": 15.45, "magnetic_order": "ferromagnetic", "kind_of_order_is_decided_in_this_method": true, "net_moment_μB_per_formula_unit": 1.78, "dimensions_of_bonding": 3, "is_polar": false, "nearest_neighbours_Å": {"Co–Co": 2.37, "Mg–Co": 2.73}, "neighbours": {"Mg": "5 Co (4 at 2.73 and 1 at 2.83 Å) and 8 Mg (4 at 2.98 and 4 at 3.20 Å)", "Co": "4 Co at 2.37 Å and 5 Mg (4 at 2.73 and 1 at 2.83 Å)"}, "lowest_mixture_of_other_formulas": [{"formula": "Co", "share_of_atoms": 0.5}, {"formula": "Mg", "share_of_atoms": 0.5}], "energy_above_that_mixture_meV_per_atom": 76}, "measured": ["Measured on MgCo (Fd-3m): volume 15.57 Å³/atom (diffraction)."], "structure": {"origin_choice": 2, "cell": {"a": 2.978, "c": 6.966}, "sites": [["Mg", "2c", 0.25, 0.25, 0.1726], ["Co", "2c", 0.25, 0.25, 0.5786]], "relaxed_in": "r²SCAN", "before_relaxation": {"source": "a calculated one from the Alexandria database", "space_group": "P4/nmm", "origin_choice": 2, "cell": {"a": 2.952, "c": 7.077}, "sites": [["Mg", "2c", 0.25, 0.25, 0.1745], ["Co", "2c", 0.25, 0.25, 0.5824]]}}, "notes_on_the_results": {"notes": ["Another structure of this formula, one from the Materials Project in space group Fd-3m, lies 34 meV per atom below the crystal. That structure has a formation energy of 0.042 eV per atom and 15.2 Å³ per atom, and is listed with 24 atoms in its primitive cell. On its own mesh of k-points, that structure's gap is zero in r²SCAN. The Materials Project or the COD lists a sample in that space group."]}, "run_times": {"relaxation_and_ground_state": ["The learned potential PET-OMat, first guess at the structure, which DFT may not use (4 atoms): 10 s on 4 vCPUs (AMD EPYC).", "r²SCAN single point, 12 runs: from 8 s (4 atoms, 144 k-points, spin-polarised) to 20 s (8 atoms, 400 k-points, spin-polarised, light settings) on 4 vCPUs (Intel Xeon), summing to 2.9 min.", "r²SCAN single point, 5 runs (spin-polarised): from 9 s (8 atoms, 400 k-points, light settings) to 16 s (8 atoms, 1,734 k-points) on 16 vCPUs (Intel Xeon), summing to 64 s.", "r²SCAN relaxation (4 atoms, 600 k-points, spin-polarised, 6 steps): 21 s on 4 vCPUs (Intel Xeon).", "r²SCAN relaxation, 4 runs (spin-polarised): from 23 s (4 atoms, 3,388 k-points, 5 steps) to 27 s (8 atoms, 294 k-points, 6 steps) on 16 vCPUs (Intel Xeon), summing to 1.7 min.", "r²SCAN single point (16 atoms, 250 k-points, spin-polarised, light settings): 31 s on 16 vCPUs (Intel Xeon).", "r²SCAN single point with band energies (4 atoms, 3,468 k-points, bands at 325 k-points, spin-polarised): 19 s on 16 vCPUs (Intel Xeon).", "Together these used 71 vCPU-minutes."]}}